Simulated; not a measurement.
{"step": "Ti(N(CH3)2)2Cl2* → Ti(N(CH3)2)2Cl* + Cl*", "covered_by": "H*, 19 in the cell, or 13.9 a nm²", "face": "C54-TiSi₂(111)", "about": "Part of a network of reactions for the thermal atomic layer deposition of TiSi2 on itself. The slab was cut from the crystal at rev-vdW-DF2's lattice (a = 4.805, b = 8.267, c = 8.541 Å), and is 6.9 Å thick, with its lowest 42% of atoms held and Si outermost. In rev-vdW-DF2 it had the lowest surface energy of 26 endings of 9 low-index faces that aren't polar, each in its smallest cell, at chemical potentials midway between those of the film's equilibria with its two neighbouring solids. In rev-vdW-DF2's tests of this slab with Cl, CO and an adatom, a finer k-mesh than the energies' moved an energy of adsorption by up to 0.01 eV (1.1%), a wider cell (where the site was the same) by 0.006 eV (0.5%), and more held layers by 0.04 eV (3.5%), where the percentages are of those energies' mean size. The film is taken to be this form of the crystal, though it may grow in another, or be amorphous.", "method": "Plane-wave PAW DFT in our DFT code. rev-vdW-DF2 made the structures and vibrations, from starts that learned potentials proposed, and r²SCAN+rVV10, optB88-vdW and RPBE are single points on those structures. optB88-vdW is close kin to rev-vdW-DF2, so their agreement shows little. RPBE has no dispersion, so it binds large fragments too weakly, to the slab and to each other. A star marks what is adsorbed. Energies are electronic, with no zero-point energy unless they say so. PET-MAD ran with D3 dispersion. The slab is Ti24Si48, with its lowest 30 atoms held, in a cell of 1.36 nm² by 27.5 Å, with a dipole correction. Its k-mesh is 2×2 shifted for structures and 3×3 for energies, which are extrapolated from a Gaussian smearing of 0.2 eV. Each energy had a search for lower electronic states. rev-vdW-DF2's also tested for a magnet, and the other methods have spin only where it found one. In a bond or a structure the slab's atoms are marked (s) and the layer's (l), and z is from the slab's highest atom under the layer alone. Atoms count as bonded within 1.22 times the sum of their covalent radii plus 0.1 Å, and hollows of different stacking aren't told apart. Wavenumbers are with the slab held still, so by the reduced mass the stretch of a bond to one of its atoms is too low, by up to about half where that atom is much the lighter. The layer is held still too, so the stretch of a heavy atom's bond to one of its light atoms can be several times too low. The layer's copies are spectators, and whatever the equation names is added to them. Every structure has that same count, which stay whole on the slab but are arranged anew, and its energy is taken against the layer alone, as its own search arranged it, which needn't be the lowest way. What is added can squeeze the spectators into the rest of a small cell, which can cost more than on a wide face at this coverage. Only a metal atom that is added, bare or in a complex, may bond to spectators, and not if one of its ligands is their like. Any other bond to one counts as another species, and so as another step. Whether such a layer would form, or last at a process's temperature, isn't tested here. Each reactant and product is at its lowest found, in a cell of its own with the whole layer. But Ti(N(CH3)2)2Cl2* was sought by landing the free molecule, so a lower form may lie behind a barrier. A path may pass through such a form, and the values still count from the given one.", "the_layer_alone_in_rev-vdW-DF2": {"copies_by_their_bonds": {"H to 1 Si and 1 Ti": 13, "H to 1 Si": 6}, "it_rebuilds_the_face": "It moves atoms of the slab by up to about 1.3 Å."}, "search": "The learned potential PET-MAD began 18 scans and 40 guesses with the bonds half made, tried tops in 64 further arrangements of the spectators, and refined the lowest. DFT tried 3 of its lowest paths, and a lower one may exist. Moves between sites, of the spectators too, are taken to be faster than the step.", "known_errors": ["Against 15 barriers of small molecules on Ru, Rh, Ir and NiAl, derived from measurements (three are those of functionals that match molecular beams, one of them RPBE), the mean absolute error was 0.41 eV (46% of the mean size) in rev-vdW-DF2, 0.50 (55%) in r²SCAN+rVV10, 0.35 (39%) in optB88-vdW and 0.16 (18%) in RPBE. On average rev-vdW-DF2 put the 7 from the gas 0.56 eV (77%) too low, the 5 splittings on the surface 0.29 eV (31%) too low and the 3 recombinations 0.28 eV (22%) too high. In rev-vdW-DF2, 29 differences between them of over 0.2 eV (0.87 on average) were 58% off, and 86% had the right sign. So rev-vdW-DF2 missed our pass mark (0.2 eV and 25%, with differences under 50% off and 85% right in sign). RPBE met it. Trends between faces are barely tested. No measured case had a halogen, a precursor or a large ligand, or was on Mo or a silicide.", "In all 26 whole reactions that were checked against tabulated enthalpies (of metal halides, carbonyls and RuO₄), all four methods put the way from the gaseous precursor to the film too far uphill, by a mean 1.6 to 1.9 eV a molecule (47% to 57% of the mean size). Their spread doesn't show this error, and how it's shared among the steps is unknown.", "That check is of clean faces. Among spectators only two values were checked, water's binding among O on Ru and CO's barrier to burning among O on Rh (with 0.44 of a layer, against the measured 0.5), and the mean absolute error was 0.18 eV (20% of the mean size) in rev-vdW-DF2, 0.33 (37%) in r²SCAN+rVV10, 0.18 (21%) in optB88-vdW and 0.27 (30%) in RPBE. These are too few for a pass.", "A lower arrangement may exist. A fragment that is no step's reactant has seldom had such a start.", "Of 161 random states and tops on covered faces, a search twice as long from another seed found one lower by over 0.1 eV for 29 (18%), by 1.12 eV at most, and only a higher one for 25. It found one for 1 of the 2 that had none.", "In 14 random cases with no spin in the narrower cells, VASP's r²SCAN+rVV10 gave the saddles' heights over their two ends within 0.008 eV of this program's on average (1.0% of their mean size), and 0.04 eV at worst."], "outcome": "The top is a saddle that was converged on DFT's forces, with a negative curvature along its mode. DFT relaxations from its two sides gave the structures before and after it. Those could stop at 0.05 eV/Å, so either may be a shelf and no true minimum.", "top_above_the_reactants_eV": {"covered": {"rev-vdW-DF2": 0.96, "r²SCAN+rVV10": 1.09, "optB88-vdW": 0.98, "RPBE": 1.36, "range": "0.40 eV, 36% of their mean size (0.13 eV without RPBE)"}, "clean": {"rev-vdW-DF2": 0.85, "r²SCAN+rVV10": 0.95, "optB88-vdW": 0.89, "RPBE": 0.91}}, "top_above_the_free_molecule_eV": {"covered": {"rev-vdW-DF2": 0.3, "r²SCAN+rVV10": 0.4, "optB88-vdW": 0.11, "RPBE": 1.79, "range": "1.68 eV, 258% of their mean size (0.29 eV without RPBE)", "signs": "agree"}, "clean": {"rev-vdW-DF2": -0.88, "r²SCAN+rVV10": -0.89, "optB88-vdW": -0.94, "RPBE": 1.08}}, "rise_of_the_top_from_the_clean_face_eV": {"rev-vdW-DF2": 1.17, "r²SCAN+rVV10": 1.29, "optB88-vdW": 1.05, "RPBE": 0.71, "range": "0.58 eV, 55% of their mean size (0.24 eV without RPBE)", "signs": "agree"}, "rates": {"about": "By transition-state theory, at kT/h over the highest in free energy of the top and the two sides, with no tunnelling, diffusion or count of equivalent paths. Where two fragments meet, a constant is per site, and is to be multiplied by both coverages. The adsorbate's atoms vibrate harmonically on a rigid slab, with imaginary modes and those under 50 cm⁻¹ raised to that, which understates the entropy of what is loosely bound. They leave out the layer's own vibrations and the entropy of its arrangements. The products apart have no energy here, so no rise to them is counted.", "°C": [200, 300, 400], "forward": {"rev-vdW-DF2_zero_point_change_to_the_top_eV": 0.0, "rev-vdW-DF2_prefactor_over_the_top_at_300_°C_per_s": "8.4e+11", "log10_rate_constant_per_s": {"rev-vdW-DF2": [1.7, 3.5, 4.7], "r²SCAN+rVV10": [0.4, 2.4, 3.8], "optB88-vdW": [1.5, 3.3, 4.6], "RPBE": [-2.6, -0.1, 1.7], "range": [4.3, 3.6, 3.0], "range_without_RPBE": [1.3, 1.1, 0.9]}}, "from_the_gas": {"about": "Of an ideal gas that is trapped at every collision, and then either leaves or takes this step, on 15 sites a nm². It assumes a free way to where the path begins, which may be a ready hole in the layer, so the real chance may be orders of magnitude lower.", "collisions_per_site_and_s_at_10_Pa": [5600.0, 5100.0, 4700.0], "log10_chance_per_collision_if_the_way_in_is_free": {"rev-vdW-DF2": [-9.8, -9.1, -8.5], "r²SCAN+rVV10": [-10.9, -10.0, -9.3], "optB88-vdW": [-7.9, -7.5, -7.1], "RPBE": [-25.8, -22.2, -19.7], "range": [17.9, 14.7, 12.6], "range_without_RPBE": [3.0, 2.5, 2.2]}}}, "in_rev-vdW-DF2": {"apart": {"Ti(N(CH3)2)2Cl2*": "it lies clear of the slab"}, "along_the_path": {"before": {"eV_against_the_top_on_the_structures_mesh": -0.85, "parting_Ti1–Cl20_Å": 2.28, "bonded": "no bond to the slab"}, "top": {"eV_against_the_top_on_the_structures_mesh": 0.0, "parting_Ti1–Cl20_Å": 3.46, "bonded": "Ti to 1 Si; Cl to 1 Si; Ti to a spectator's H"}, "after": {"eV_against_the_top_on_the_structures_mesh": -0.03, "parting_Ti1–Cl20_Å": 3.91, "bonded": "Ti to 1 Si; Cl to 1 Si; Ti to a spectator's H"}}, "at_the_top": {"bonds_to_the_slab_Å": {"Ti1–Si(s)": [3.13], "Cl20–Si(s)": [2.28]}, "own_bonds_Å": {"Ti1–N6": 1.86, "C2–N6": 1.46, "N6–C7": 1.46, "Ti1–N15": 1.86, "C11–N15": 1.46, "N15–C16": 1.45, "Ti1–Cl21": 2.23}, "bader_charge_e": -0.09, "bader_charges_e": {"Ti1": 1.87, "C2": 0.31, "N6": -1.1, "C7": 0.33, "C11": 0.31, "N15": -1.1, "C16": 0.35, "Cl20": -0.72, "Cl21": -0.59}, "work_function_eV": {"the_layer_alone": 4.65, "with_it": 3.69}, "wavenumbers_cm-1": "27i 27 46 53 59 67 80 91 118 122 126 137 147 166 170 192 202 211 248 258 280 298 329 352 419 575 608 925 928 1033 1039 1047 1049 1097 1098 1127 1146 1241 1246 1384 1387 1403 1407 1410 1413 1425 1430 1435 1437 1452 1455 2883 2887 2890 2893 2933 2941 2947 2948 2957 2989 3021 3026", "to_the_nearest_spectators_Å": ["Ti1–H(l) 1.86", "H4–H(l) 2.27", "Cl20–H(l) 2.55"], "structure_Å": "Ti1 0.00 0.00 2.85; C2 -0.54 2.78 3.20; H3 0.55 2.72 3.11; H4 -0.91 3.42 2.38; H5 -0.80 3.25 4.16; N6 -1.14 1.45 3.09; C7 -2.60 1.45 3.05; H8 -2.98 0.42 2.97; H9 -3.01 1.91 3.97; H10 -2.96 2.03 2.19; C11 2.39 -1.10 3.59; H12 3.34 -0.73 3.16; H13 2.61 -1.73 4.47; H14 1.93 -1.75 2.82; N15 1.52 0.01 3.93; C16 2.09 0.95 4.87; H17 1.37 1.74 5.12; H18 3.00 1.41 4.45; H19 2.37 0.44 5.81; Cl20 2.61 1.67 1.32; Cl21 -1.04 -1.97 2.95; Si(s) -0.28 0.75 -0.18; Si(s) 2.60 1.56 -0.96; H(l) 0.47 0.12 1.06; H(l) -2.73 4.24 1.29; H(l) 4.39 0.18 0.27"}}, "notes": ["Ti(N(CH3)2)2Cl2* is bound differently on the clean face (Ti to 2 Si and 1 Ti; N to 1 Si (×2)), so the two faces' values are of unlike states.", "The two faces' tops are bound in unlike ways, so their difference includes a change of path.", "In RPBE the reactant lies above the free molecule at this structure, so barriers and rates from that state mean little there."], "doubts": ["The barrier to getting through the layer from the gas has no estimate here, and may be what limits this step."], "notes_on_the_results": {"doubts": ["Ti(N(CH3)2)2Cl2*, with the layer, moves an atom of the slab by about 1.3 Å, so it doesn't simply lie on the face as that was cut.", "The top, with the layer, moves an atom of the slab by about 1.44 Å, so it doesn't simply lie on the face as that was cut."]}, "run_times": ["a search for a fragment's layers with the learned potential PET-MAD (104 atoms): 2,263 s on 16 vCPUs (AMD EPYC).", "anneals by molecular dynamics, and relaxations with a learned potential, and not DFT (91 atoms): 90 s on one shared H100.", "relaxations with a learned potential, and not DFT (91 atoms): 2 s on one shared H100.", "rev-vdW-DF2 relaxation of a slab in our DFT code, 5 runs (91 atoms): 52 to 123 s each on 16 vCPUs (AMD EPYC, Intel Xeon).", "rev-vdW-DF2 single point on a slab in our DFT code, with a search for lower electronic states, 4 runs (91 to 112 atoms): 29 to 456 s each on 16 vCPUs (AMD EPYC, Intel Xeon).", "a search for a fragment's poses with the learned potential PET-MAD (93 atoms): 564 s on 16 vCPUs (AMD EPYC).", "a search for a step's saddles with the learned potential PET-MAD, 2 runs (93 to 112 atoms): 525 to 1,323 s each on 16 vCPUs (AMD EPYC, Intel Xeon).", "a search for a fragment's poses among spectators with the learned potential PET-MAD (112 atoms): 2,042 s on 16 vCPUs (AMD EPYC).", "rev-vdW-DF2 search for a saddle and its ends in our DFT code, with the learned potential PET-MAD choosing the steps (112 atoms): 1,171 s on 16 vCPUs (AMD EPYC).", "r²SCAN+rVV10 single point on a slab in our DFT code, with a search for lower electronic states, 2 runs (91 to 112 atoms): 138 to 250 s each on 16 vCPUs (AMD EPYC, Intel Xeon).", "optB88-vdW single point on a slab in our DFT code, with a search for lower electronic states, 2 runs (91 to 112 atoms): 61 to 84 s each on 16 vCPUs (AMD EPYC, Intel Xeon).", "RPBE single point on a slab in our DFT code, with a search for lower electronic states, 2 runs (91 to 112 atoms): 32 to 37 s each on 16 vCPUs (AMD EPYC).", "rev-vdW-DF2 force constants of an adsorbate by finite differences in our DFT code, 4 runs (112 atoms): 453 to 676 s each on 16 vCPUs (AMD EPYC, Intel Xeon)."]}